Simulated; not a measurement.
{"formula": "BiMnO3", "space_group": "C2/c", "property": "cell", "units": {"volume": "Å³ per atom", "a": "Å", "b": "Å", "c": "Å", "β": "degrees"}, "notes": ["A calculated cell leaves out zero-point and thermal expansion, unless its method names them.", "The starting structure is a calculated one from the Materials Project, with 20 atoms in the primitive cell.", "The ground states with a U are in r²SCAN+U (U = 1.7 eV on Mn) and PBE+U (U = 3.9 eV on Mn).", "Each ground state has the lowest of a few collinear magnetic orders, which needn't be the real crystal's.", "A method without structure_from relaxed the crystal itself. Its time sums all of its runs on this crystal, with any search of magnetic orders. A method with structure_from starts from that ground state, whose runs its time leaves out, and so does one with relaxed_again_from, which then relaxes the crystal by its own method. Runs on elements and free atoms, which many crystals share, are mostly left out too. Machines differ, so like runs' times can differ severalfold. K-points are counted before symmetry."], "notes_on_several_methods": [{"methods": ["AM05", "PBE", "PBEsol", "revPBE", "RPBE", "BEEF-vdW", "optB86b-vdW", "optB88-vdW", "PBE+D3", "rev-vdW-DF2", "revPBE+D3", "rVV10", "vdW-DF-cx", "vdW-DF2", "vdW-DF3-opt2", "r²SCAN", "r²SCAN+D3", "r²SCAN+D4", "r²SCAN+rVV10"], "note": "The ground state's runs didn't search the filling of the open d or f shell, so a state of lower energy, perhaps with a gap, may have been missed."}], "calculated": {"the local density approximation": [{"method": "LDA", "program": "our DFT code", "values": {"volume": 11.34, "a": 9.355, "b": 5.372, "c": 9.499, "β": 108.12}, "magnetic_order": "antiferromagnetic", "vCPU_hours": 6.1, "longest_run": "Our DFT code, LDA relaxation (40 atoms, 100 k-points, spin-polarised, 9 steps): 3.1 min on 16 vCPUs (Intel Xeon)"}], "GGAs": [{"method": "AM05", "program": "VASP 6.6.1", "values": {"volume": 11.99, "a": 9.506, "b": 5.53, "c": 9.645, "β": 108.91}, "magnetic_order": "ferromagnetic"}, {"method": "BLYP", "program": "our DFT code", "values": {"volume": 13.54, "a": 9.93, "b": 5.819, "c": 10.179, "β": 112.92}, "magnetic_order": "antiferromagnetic", "vCPU_hours": 3.7, "longest_run": "Our DFT code, BLYP single point with band energies (40 atoms, 96 k-points, bands at 170 k-points, spin-polarised): 1.8 min on 16 vCPUs (AMD EPYC)"}, {"method": "PBE", "program": "our DFT code", "values": {"volume": 12.5, "a": 9.638, "b": 5.614, "c": 9.784, "β": 109.23}, "magnetic_order": "ferromagnetic", "vCPU_hours": 5.4, "longest_run": "Our DFT code, PBE single point (80 atoms, 120 k-points, spin-polarised): 4.7 min on 16 vCPUs (Intel Xeon)"}, {"method": "PBEsol", "program": "our DFT code", "values": {"volume": 11.89, "a": 9.486, "b": 5.501, "c": 9.628, "β": 108.75}, "magnetic_order": "ferromagnetic", "vCPU_hours": 4.8, "longest_run": "Our DFT code, PBEsol relaxation (80 atoms, 48 k-points, spin-polarised, 9 steps): 4.2 min on 16 vCPUs (AMD EPYC)"}, {"method": "revPBE", "program": "our DFT code", "values": {"volume": 12.87, "a": 9.715, "b": 5.688, "c": 9.882, "β": 109.48}, "magnetic_order": "ferromagnetic", "vCPU_hours": 4.1, "longest_run": "Our DFT code, revPBE relaxation (80 atoms, 40 k-points, spin-polarised, 9 steps): 2.3 min on 16 vCPUs (Intel Xeon)"}, {"method": "RPBE", "program": "our DFT code", "values": {"volume": 13.03, "a": 9.742, "b": 5.72, "c": 9.925, "β": 109.6}, "magnetic_order": "ferromagnetic", "vCPU_hours": 4.7, "longest_run": "Our DFT code, RPBE relaxation (80 atoms, 40 k-points, spin-polarised, 9 steps): 2.4 min on 16 vCPUs (Intel Xeon)"}], "GGAs with dispersion forces": [{"method": "BEEF-vdW", "program": "VASP 6.6.1", "values": {"volume": 12.73, "a": 9.726, "b": 5.632, "c": 9.808, "β": 108.54}, "magnetic_order": "ferromagnetic"}, {"method": "optB86b-vdW", "program": "VASP 6.6.1", "values": {"volume": 12.11, "a": 9.555, "b": 5.526, "c": 9.685, "β": 108.65}, "magnetic_order": "ferromagnetic"}, {"method": "optB88-vdW", "program": "VASP 6.6.1", "values": {"volume": 12.29, "a": 9.598, "b": 5.563, "c": 9.732, "β": 108.86}, "magnetic_order": "ferromagnetic"}, {"method": "PBE+D3", "program": "our DFT code", "values": {"volume": 12.16, "a": 9.562, "b": 5.537, "c": 9.702, "β": 108.78}, "magnetic_order": "ferromagnetic", "vCPU_hours": 4.7, "longest_run": "Our DFT code, PBE+D3 single point (80 atoms, 120 k-points, spin-polarised): 3.1 min on 16 vCPUs (Intel Xeon)"}, {"method": "rev-vdW-DF2", "program": "VASP 6.6.1", "values": {"volume": 12.16, "a": 9.561, "b": 5.541, "c": 9.696, "β": 108.7}, "magnetic_order": "ferromagnetic"}, {"method": "revPBE+D3", "program": "our DFT code", "values": {"volume": 12.18, "a": 9.568, "b": 5.532, "c": 9.706, "β": 108.56}, "magnetic_order": "ferromagnetic", "vCPU_hours": 4.7, "longest_run": "Our DFT code, revPBE+D3 single point (80 atoms, 120 k-points, spin-polarised): 2.3 min on 16 vCPUs (AMD EPYC)"}, {"method": "rVV10", "program": "VASP 6.6.1", "values": {"volume": 12.53, "a": 9.663, "b": 5.59, "c": 9.797, "β": 108.78}, "magnetic_order": "ferromagnetic"}, {"method": "vdW-DF-cx", "program": "VASP 6.6.1", "values": {"volume": 11.97, "a": 9.51, "b": 5.507, "c": 9.644, "β": 108.58}, "magnetic_order": "ferromagnetic"}, {"method": "vdW-DF2", "program": "VASP 6.6.1", "values": {"volume": 13.38, "a": 9.846, "b": 5.748, "c": 10.1, "β": 110.54}, "magnetic_order": "ferromagnetic, undecided"}, {"method": "vdW-DF3-opt2", "program": "VASP 6.6.1", "values": {"volume": 12.1, "a": 9.545, "b": 5.527, "c": 9.673, "β": 108.53}, "magnetic_order": "ferromagnetic"}], "meta-GGAs": [{"method": "LAK", "program": "VASP 6.6.1", "values": {"volume": 12.9, "a": 9.688, "b": 5.701, "c": 9.99, "β": 110.7}, "magnetic_order": "ferromagnetic"}, {"method": "MS2", "program": "VASP 6.6.1", "values": {"volume": 12.27, "a": 9.538, "b": 5.593, "c": 9.843, "β": 110.89}, "magnetic_order": "ferromagnetic, undecided"}, {"method": "r²SCAN", "program": "our DFT code", "values": {"volume": 12.19, "a": 9.59, "b": 5.534, "c": 9.67, "β": 108.15}, "magnetic_order": "ferromagnetic", "vCPU_hours": 4.1, "longest_run": "Our DFT code, r²SCAN single point with band energies (20 atoms, 405 k-points, bands at 242 k-points, spin-polarised): 1.9 min on 16 vCPUs (Intel Xeon)"}, {"method": "r²SCAN+D3", "program": "our DFT code", "values": {"volume": 12.04, "a": 9.548, "b": 5.502, "c": 9.645, "β": 108.07}, "magnetic_order": "ferromagnetic", "vCPU_hours": 3.7, "longest_run": "Our DFT code, r²SCAN+D3 relaxation (40 atoms, 48 k-points, spin-polarised, 7 steps): 77 s on 16 vCPUs (AMD EPYC)"}, {"method": "r²SCAN+D4", "program": "our DFT code", "values": {"volume": 12.07, "a": 9.557, "b": 5.509, "c": 9.649, "β": 108.09}, "magnetic_order": "ferromagnetic", "vCPU_hours": 3.8, "longest_run": "Our DFT code, r²SCAN+D4 relaxation (40 atoms, 48 k-points, spin-polarised, 8 steps): 74 s on 16 vCPUs (AMD EPYC)"}, {"method": "r²SCAN+rVV10", "program": "our DFT code", "values": {"volume": 12.01, "a": 9.539, "b": 5.493, "c": 9.644, "β": 108.01}, "magnetic_order": "ferromagnetic", "vCPU_hours": 3.8, "longest_run": "Our DFT code, r²SCAN+rVV10 single point with density of states (20 atoms, 81 k-points, 648-point k-mesh for the density of states, spin-polarised): 64 s on 16 vCPUs (Intel Xeon)"}, {"method": "SCAN", "program": "VASP 6.6.1", "values": {"volume": 12.29, "a": 9.544, "b": 5.591, "c": 9.845, "β": 110.69}, "magnetic_order": "ferromagnetic"}], "functionals with a Hubbard U": [{"method": "PBE+U", "program": "our DFT code", "values": {"volume": 13.06, "a": 9.743, "b": 5.734, "c": 10.04, "β": 111.34}, "magnetic_order": "ferromagnetic", "vCPU_hours": 3.0, "longest_run": "Our DFT code, PBE+U relaxation (80 atoms, 20 k-points, spin-polarised, 6 steps): 2.3 min on 16 vCPUs (Intel Xeon)"}, {"method": "r²SCAN+U", "program": "our DFT code", "values": {"volume": 12.49, "a": 9.582, "b": 5.634, "c": 9.891, "β": 110.74}, "magnetic_order": "ferromagnetic", "vCPU_hours": 2.6, "H100_GPU_hours": 0.0022, "longest_run": "Our DFT code, r²SCAN+U single point (80 atoms, 48 k-points, spin-polarised): 2.3 min on 16 vCPUs (Intel Xeon)"}], "hybrid functionals": [{"method": "B3LYP", "program": "our DFT code", "values": {"volume": 13.08, "a": 9.753, "b": 5.763, "c": 10.039, "β": 111.96}, "magnetic_order": "ferromagnetic", "vCPU_hours": 35, "longest_run": "Our DFT code, B3LYP single point (20 atoms, 24 k-points, spin-polarised): 35 min on 16 vCPUs (Intel Xeon)"}, {"method": "HSE06", "program": "our DFT code", "values": {"volume": 12.51, "a": 9.593, "b": 5.662, "c": 9.899, "β": 111.44}, "magnetic_order": "ferromagnetic", "vCPU_hours": 37, "longest_run": "Our DFT code, HSE06 single point (20 atoms, 24 k-points, spin-polarised): 43 min on 16 vCPUs (Intel Xeon)"}, {"method": "HSE06+D3", "program": "our DFT code", "values": {"volume": 12.06, "a": 9.476, "b": 5.565, "c": 9.8, "β": 110.99}, "magnetic_order": "ferromagnetic", "vCPU_hours": 31, "longest_run": "Our DFT code, HSE06+D3 single point (20 atoms, 24 k-points, spin-polarised): 26 min on 16 vCPUs (AMD EPYC)"}, {"method": "HSEsol", "program": "our DFT code", "values": {"volume": 12.07, "a": 9.475, "b": 5.579, "c": 9.792, "β": 111.18}, "magnetic_order": "ferromagnetic", "vCPU_hours": 116, "longest_run": "Our DFT code, HSEsol relaxation (20 atoms, 24 k-points, spin-polarised, 9 steps): 2.1 h on 16 vCPUs (AMD EPYC)"}, {"method": "PBE0", "program": "our DFT code", "values": {"volume": 12.5, "a": 9.59, "b": 5.66, "c": 9.898, "β": 111.43}, "magnetic_order": "ferromagnetic", "vCPU_hours": 36, "longest_run": "Our DFT code, PBE0 single point (20 atoms, 24 k-points, spin-polarised): 38 min on 16 vCPUs (Intel Xeon)"}, {"method": "r²SCAN0", "program": "our DFT code", "values": {"volume": 12.3, "a": 9.527, "b": 5.62, "c": 9.846, "β": 111.02}, "magnetic_order": "ferromagnetic", "vCPU_hours": 44, "longest_run": "Our DFT code, r²SCAN0 single point (20 atoms, 24 k-points, spin-polarised): 42 min on 16 vCPUs (Intel Xeon)"}, {"method": "r²SCANh", "program": "our DFT code", "values": {"volume": 12.37, "a": 9.555, "b": 5.625, "c": 9.867, "β": 111.04}, "magnetic_order": "ferromagnetic", "vCPU_hours": 33, "longest_run": "Our DFT code, r²SCANh single point (20 atoms, 24 k-points, spin-polarised): 32 min on 16 vCPUs (Intel Xeon)"}]}, "without_a_value": [{"methods": ["revTPSS in VASP"], "why": "It gave no result. It was stopped before it finished."}, {"methods": ["r²SCAN-L in VASP"], "why": "Our set-up doesn't run it."}, {"methods": ["OFR2 in VASP"], "why": "Our set-up doesn't run it."}]}